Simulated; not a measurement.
{"formula": "Mn3Ni12Sb", "space_group": "P4/mmm", "property": "magnetic ground state among collinear orders", "method": {"name": "r²SCAN", "program": "dft", "known_error": "On metals of V to Ni other than oxides and halides in our tests, it told rightly whether a magnet has a net moment or is an antiferromagnet in 82 of 96, made strong magnets' net moments 14% too large on average, and gave moments to 13 of 22 that have no magnetic order. Its competing phases and elements may have used any of our builds. Put on one zero, their energies agreed within 0.13 meV per atom in nine of ten, but about one magnetic run in fifty ended in another state."}, "notes": ["The moments are spins alone, and a site's is that within a sphere whose radius is about 0.4 of its atom's shortest bond.", "A label such as Mn1 counts that element's sites, in the structure's order.", "The values with spin–orbit coupling rest on a further run, with no atom moved and the spins started along c. All the others leave it out.", "Moments that are too large can reverse the polarisation's sign, as they do in iron.", "In our tests r²SCAN made most magnetic metals' net moments too large, a few by over half. A weak moment can be several times too large, and even a large one may not be real."], "caution": "Some of these results are doubtful; see the notes after them.", "values": {"magnetic_order": "ferromagnetic", "kind_of_order_is_decided_in_this_method": true, "net_moment_μB_per_formula_unit": 17.49, "magnetisation_T": 1.1, "site_moments_μB": {"Mn1": 3.55, "Mn2": 3.57, "Ni1": 0.75, "Ni2": 0.24, "Ni3": 0.76, "Ni4": 0.76, "Ni5": 0.5}, "spin_polarisation_at_fermi_level_percent": -25, "with_spin_orbit": {"sizes_of_spin_moments_μB": {"Mn": 3.57, "Ni": {"from": 0.24, "to": 0.78}}, "net_spin_moment_μB_per_formula_unit": 17.64}, "without_it_on_the_same_k_points": {"sizes_of_spin_moments_μB": {"Mn": 3.57, "Ni": {"from": 0.25, "to": 0.78}}, "net_spin_moment_μB_per_formula_unit": 17.66}, "list_of_orders": [{"order": "parallel spins", "energy_meV_per_magnetic_atom": 0}, {"order": "spins opposed in none of the Mn1–Mn2 pairs at 3.47 Å, none of the Mn1–Mn1 pairs at 3.60 Å and all of the Mn2–Mn2 pairs at 7.31 Å", "energy_meV_per_magnetic_atom": 2.5}, {"order": "spins opposed in none of the Mn1–Mn2 pairs at 3.47 Å, 1/4 of the Mn1–Mn1 pairs at 3.60 Å and none of the Mn2–Mn2 pairs at 7.31 Å", "energy_meV_per_magnetic_atom": 67}, {"order": "spins opposed in all of the Mn1–Mn2 pairs at 3.47 Å, none of the Mn1–Mn1 pairs at 3.60 Å and none of the Mn2–Mn2 pairs at 7.31 Å", "energy_meV_per_magnetic_atom": 76}]}, "structure": {"cell": {"a": 3.601, "c": 14.252}, "sites": [["Mn", "1a", 0, 0, 0], ["Mn", "2g", 0, 0, 0.2434], ["Ni", "1c", 0.5, 0.5, 0], ["Ni", "1d", 0.5, 0.5, 0.5], ["Ni", "2h", 0.5, 0.5, 0.246], ["Ni", "4i", 0, 0.5, 0.1224], ["Ni", "4i", 0, 0.5, 0.367], ["Sb", "1b", 0, 0, 0.5]], "relaxed_in": "r²SCAN", "starting_structure": "a calculated one from the Alexandria database"}, "ground_state": {"method": "r²SCAN", "program": "dft", "energy_above_hull_meV_per_atom": 12}, "notes_on_the_results": {"notes": ["By their coarse meshes of k-points, the list's energies can be several meV off.", "The polarisation is averaged over about 0.1 eV, and is negative since it favours the minority spin.", "This is the lowest state found from 15 collinear starts. The list's distances and energies, per magnetic atom, are from rougher runs with fewer k-points, on the structure relaxed from parallel spins. With the two compared states relaxed and with the full k-points, the best other state lies 4.5 meV per magnetic atom higher. The list leaves out further states, from +79 up. The atoms that count as magnetic here are all of the Mn and 7/12 of the Ni."]}}